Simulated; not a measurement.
{"formula": "La2Pd4AlSi3", "space_group": "P-4m2", "property": "orbital make-up of the electronic states", "method": {"name": "r²SCAN, with Löwdin's projections of the states", "program": "our DFT code", "known_error": "In our tests on 61 crystals, our DFT code and VASP agreed within 0.05 eV on a centre and 1 point on a share nine times in ten, but another choice of orbitals often changes a share by 10 to 60% of itself, and typically moves a centre by 0.1 eV, or by 0.3 for an early metal's d and 0.7 for a metal's p."}, "notes": ["Our DFT code projects the states on free atoms' orbitals, made orthogonal by Löwdin's method, and our own script averages over energy, so counts and shares are approximate.", "A shell's centre is the mean energy of the middle 80% of its filled states, over all its element's atoms, and its marks are the means around their 10% and 90% points. Its count includes its share of the bonds, so a formally empty shell has one too.", "Energies are from the Fermi level, and states are counted down to −12 eV, or −17 for La 5d, Al 3p and Si 3p. A shell may have gaps between its marks, so its centre is a mean and needn't be a level. Weight in a distant band can pull a mark far out, and the centre too.", "Densities of states are of both spins, and are converged to about 5%, except beside narrow peaks and in dips. Those at the Fermi level are averaged over about 0.1 eV, so beside a steep edge they take in its tail.", "The rest of the states lies in shells that aren't named, such as most elements' outer s, or in no orbital, as between the atoms. Most metals' empty p shells aren't projected on, so their neighbours' counts and shares take in part of that weight.", "The d shell of La is wide enough to take in part of the neighbours' states, so its weight in the filled states and at the Fermi level can be too high.", "The f shell of La is empty in the free atom, so its count is mixed in from other states, and its weight in the filled states and at the Fermi level depends much on the projection."], "values": {"filled_shells": {"La 5d": {"electrons_per_atom": 2.2, "centre_eV": -2.5, "lower_mark_eV": -7.2, "upper_mark_eV": -0.3}, "La 4f": {"electrons_per_atom": 0.2, "centre_eV": -2.1, "lower_mark_eV": -5.3, "upper_mark_eV": -0.3}, "Pd 4d": {"electrons_per_atom": 9.2, "centre_eV": -3.85, "lower_mark_eV": -5.3, "upper_mark_eV": -2.2}, "Al 3p": {"electrons_per_atom": 2.1, "centre_eV": -3.24, "lower_mark_eV": -8.6, "upper_mark_eV": -0.3}, "Si 3p": {"electrons_per_atom": 2.9, "centre_eV": -3.14, "lower_mark_eV": -5.7, "upper_mark_eV": -0.5}}, "states_at_the_fermi_level_per_eV_per_atom": 0.55, "mean_states_per_eV_per_atom_in_ranges_from_the_fermi_level": {"−1.5 to 0 eV": 0.55, "−0.3 to 0 eV": 0.55, "0 to 0.3 eV": 0.54, "0 to 1.5 eV": 0.39}, "shares_at_the_fermi_level_percent": {"La 5d": 30, "Si 3p": 28, "Pd 4d": 20, "Al 3p": 10, "La 4f": 3, "the rest": 8}, "states_at_the_fermi_level_per_eV_per_atom_of_its_element": {"La 5d": 0.83, "La 4f": 0.074, "Pd 4d": 0.28, "Al 3p": 0.58, "Si 3p": 0.52}}, "structure": {"cell": {"a": 4.282, "c": 10.153}, "sites": [["La", "2g", 0, 0.5, 0.2496], ["Pd", "1a", 0, 0, 0], ["Pd", "1b", 0.5, 0.5, 0], ["Pd", "2g", 0, 0.5, 0.6303], ["Al", "1c", 0.5, 0.5, 0.5], ["Si", "1d", 0, 0, 0.5], ["Si", "2g", 0, 0.5, 0.8742]], "relaxed_in": "r²SCAN", "starting_structure": "a calculated one from the Alexandria database"}, "ground_state": {"method": "r²SCAN", "program": "our DFT code", "energy_above_hull_meV_per_atom": 22, "magnetic_order": "none"}, "notes_on_the_results": {"notes": ["Within 1.5 eV of the Fermi level the density of states, per eV and atom and averaged over about 0.1 eV, is highest (0.84) at −0.65 eV. It stays above half of that from −1.03 to +0.38 eV. Within 1.5 eV of the Fermi level it is lowest (0.31) at +1.35 eV."]}, "run_times": {"this_property": ["Our DFT code, r²SCAN single point with density of states (10 atoms, 256 k-points, 1,575-point k-mesh for the density of states): 28 s on 16 vCPUs (AMD EPYC)."]}}